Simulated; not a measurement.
{"formula": "B2CS", "space_group": "I-42d", "property": "point defect", "of": {"defect": "F on S's site"}, "method": {"name": "HSE06 supercell at one k-point, with the atoms held where r²SCAN left them after a search in PBEsol, and corrected for its size", "program": "VASP 6.6.1, with our DFT code for the band gap and the permittivities, and pydefect 0.10.1 for the correction"}, "notes": ["Charges from +1 to −1 were calculated, in a supercell of 96 atoms whose images lie 9.7 Å apart. There, at one mean-value k-point, away from Γ, VASP relaxed eleven defect structures with PBEsol, and then, with r²SCAN, the best at each charge that the defect held. A relaxation stops, often at its first step in the second functional, once it is predicted to gain under 4 meV more in the first or 8 meV in the second, and that gain is counted. One that runs out of steps may have up to 50 meV left. The size correction (after Kumagai and Oba) uses a static permittivity of 8.2 to 9.3 by axis.", "Only the nearest neighbours are listed, so longer bonds may be left out.", "The remaining notes are on the crystal's structure and ground state.", "The gap in r²SCAN is typically 20 to 30% too narrow, by our tests."], "caution": "Some of these results are doubtful; see the notes after them.", "structure": {"cell": {"a": 4.149, "c": 8.201}, "sites": [["B", "8d", 0.1853, 0.25, 0.125], ["C", "4a", 0, 0, 0], ["S", "4b", 0, 0, 0.5]], "relaxed_in": "r²SCAN", "starting_structure": "a calculated one from the Alexandria database"}, "values": {"host_band_gap_eV": 2.22, "stable_charges": [1, 0], "transition_levels": [{"charges": "+1/0", "above_valence_band_eV": null, "below_conduction_band_eV": null}]}, "ground_state": {"method": "r²SCAN", "program": "our DFT code", "energy_above_hull_meV_per_atom": 75, "magnetic_order": "none"}, "notes_on_the_results": {"notes": ["VASP then ran HSE06 on three of the defect's structures and on the perfect cell, with the atoms held. Those are the states that were stable in r²SCAN or might become so, and the hybrid hasn't tested any other charge. The valence-band top is the perfect cell's highest level, moved by r²SCAN's step from its k-point to the true top, and the gap of 2.2 eV is HSE06's by our DFT code.", "A carrier is widely spread in the hybrid. In so small a cell its exchange with itself and the size correction then make its level too deep, so that isn't settled.", "A charge of −1 isn't counted, since its last carriers are probably the band's own, which only so small a cell holds near the defect.", "As the Fermi level rises through the gap, the defect's charge seems to go from +1 to 0, then −1. (+1/0) isn't settled, and came out 1.68 eV above the valence-band top and 0.54 eV below the conduction-band bottom. (0/−1) isn't settled, and came out 2.20 eV above the valence-band top and 0.02 eV below the conduction-band bottom.", "Counting from the valence-band top, the study from r²SCAN's energies, in the same gap, has (+1/0) at 1.76 eV.", "At a charge of +1, it has 1 B at 1.52 Å, where S had 4 B at 1.96 Å (of which 3 B are now 2.25 to 2.46 Å away), and lies 0.4 Å off the site. At a charge of 0, with one unpaired electron and 42% of the atoms' spin on three B, it has 1 B at 1.51 Å, where S had 4 B at 1.96 Å (of which 3 B are now 2.26 to 2.44 Å away), and lies 0.4 Å off the site. At a charge of −1, it has 1 B at 1.50 Å, where S had 4 B at 1.96 Å (of which 3 B are now 2.27 to 2.45 Å away), and lies 0.4 Å off the site.", "At a charge of 0 and −1 a carrier has a wide orbital, which in so small a cell gains up to 0.15 eV too much by exchange with itself, so it may be bound that much less.", "At a charge of −1 the extra electrons spread widely from each of the search's usual starting structures that settled in PBEsol, whose conduction band lies too low. So three distorted starting structures were relaxed again at a k-point where that band lies 0.48 eV higher. The lowest structure that kept those electrons localised gave no such state back at the usual k-point, with its atoms held. A DX centre isn't ruled out."], "on_the_method": {"known_error": "Twenty donors' levels were 0.13 eV from measured ones on average, but the eight deeper than 0.1 eV were 0.3 off and the worst 1.2."}}, "run_times": {"this_property": ["Our DFT code, r²SCAN single point (8 atoms, 128 k-points): 4 s on 4 vCPUs (Intel Xeon).", "Our DFT code, HSE06 single point with band energies (8 atoms, 147 k-points, bands at 1 k-point): 2.6 min on 16 vCPUs (Intel Xeon).", "Our DFT code, r²SCAN single point with band energies (8 atoms, 245 k-points, bands at 4 k-points): 5 s on 4 vCPUs (Intel Xeon).", "Our DFT code, r²SCAN DFPT Γ-point phonons, permittivity and Born charges with their ground state (8 atoms, 200 k-points, 11×11×11 k-mesh for the density and further k-points of its own for the field's response): 18 s on 16 vCPUs (AMD EPYC).", "pydefect, finite-size charge corrections, 12 runs: 2 to 4 s each on 4 vCPUs, summing to 33 s.", "Its runs, timed or not, include those on the perfect crystal, and the semilocal search for the defect's structures."]}}